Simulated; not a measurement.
{"formula": "CsAg3ZrSe4", "space_group": "P-43m", "property": "band gap", "method": {"name": "HSE06, without phonons or spin–orbit coupling, but for the values that name the coupling", "program": "dft", "known_error": "In our tests on nine compounds of Cu with an early transition metal, HSE06 was usually too wide, by 0.3 eV on average, and in two such oxides of Ag it was within 0.25."}, "structure": {"cell": {"a": 6.627}, "sites": [["Cs", "1a", 0, 0, 0], ["Ag", "3c", 0, 0.5, 0.5], ["Zr", "1b", 0.5, 0.5, 0.5], ["Se", "4e", 0.2813, 0.2813, 0.2813]], "relaxed_in": "r²SCAN+rVV10", "starting_structure": "a calculated one from the Open Quantum Materials Database"}, "values": {"band_gap_eV": 2.09, "gap_type": "indirect", "valence_top_at": "R", "conduction_bottom_at": "Γ", "least_direct_gap_eV": 2.9, "least_direct_gap_at": "Γ", "band_gap_with_spin_orbit_eV": 2.07}, "ground_state": {"method": "r²SCAN+rVV10", "program": "dft", "energy_above_hull_meV_per_atom": 134, "band_gap_eV": 1.41, "magnetic_order": "none"}, "notes_on_the_results": {"notes": ["The gap with spin–orbit coupling is HSE06's, less the 0.02 eV that the coupling takes from the gap in r²SCAN on this structure."]}, "run_times": {"this_property": ["HSE06 single point with band energies (9 atoms, 54 k-points, bands at 2 k-points): 27 s on 16 vCPUs (Intel Xeon).", "r²SCAN single point, 2 runs (9 atoms): 15 s (128 k-points) and 24 s (32 k-points) on 4 vCPUs (Intel Xeon).", "r²SCAN single point with band energies, 2 runs (9 atoms, 32 k-points): 14 s (bands at 19 k-points) and 16 s (bands at 4 k-points) on 4 vCPUs (Intel Xeon).", "r²SCAN+SOC single point with band energies (9 atoms, 32 k-points, with a search for the band edges over many further k-points): 35 s on 16 vCPUs (Intel Xeon).", "Together these used 21 vCPU-minutes.", "Of these, the runs added for a study of the band edges with spin–orbit coupling (methods run: r²SCAN, r²SCAN+SOC) used 14 vCPU-minutes.", "A calculation may also rest on runs that weren't added for it."]}}